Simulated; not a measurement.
{"series": "Reduction of M(III) with 1 × silicate, at a net charge of +2, to M(II), with no proton", "what_changes": "the element M", "about": "These values are gathered from the members' own records, and the series may have further members that aren't given here. A pair of members is compared in the methods that have both. The methods disagree on it if two put it in opposite orders, each by more than any stated margin, and it's otherwise too close to tell if one is within that margin. Signs are counted likewise. A percentage is null where the mean size is within the margin. Agreement between methods doesn't show that they're right.", "quantities": [{"quantity": "standard potential against the hydrogen electrode, in V, with 12 outer waters", "methods_and_checks": ["Single points in def2-TZVPD and SMD water, with any CCSD(T) in a local approximation (DLPNO) and near its basis limit, on B3LYP-D4's structures and vibrations of the lowest forms that a learned potential proposed, at 25 °C. Any CCSD(T) has ωB97M-V's outer waters. All methods share their arrangements, which scatter by about 6 kJ/mol a solute, so small differences between members may be chance. Against 76 potentials that were measured, or follow from measured constants, ωB97M-V's values with 12 outer waters were 0.20 V off on average (34% of their mean size), with a mean error of +0.12. The other methods' average misses were: PBE0-D3(BJ) 0.19, r²SCAN-D4 0.31, CCSD(T) 0.08 (on 12). Between like-charged cases that differ only in the ion or the ligand, the 104 changes were off by 35% of their measured mean size, and 96% of the 83 of 0.2 V or more had the right sign. Within one oxidation state, the 46 changes were off by 14% of their measured mean size, and 100% of the 35 of 0.2 V or more had the right sign. The check of ωB97M-V, whose marks were 0.3 V, 50% and 85%, was passed."], "members": [{"member": "Fe", "note": "[Fe(H₃SiO₄)(H₂O)₅]²⁺ + e⁻ ⇌ [Fe(H₃SiO₄)(H₂O)₅]⁺.", "ωB97M-V": 0.72, "PBE0-D3(BJ)": 0.59, "r²SCAN-D4": 0.07}, {"member": "Co", "note": "[Co(H₃SiO₄)(H₂O)₅]²⁺ + e⁻ ⇌ [Co(H₃SiO₄)(H₂O)₅]⁺.", "ωB97M-V": 1.69, "PBE0-D3(BJ)": 1.92, "r²SCAN-D4": 1.0}], "agreement": {"margin": 0.05, "all methods": {"on_each_member's_sign": {"agree": 2, "disagree": 0}, "on_each_pair's_order": {"agree": 1, "disagree": 0}}, "PBE0-D3(BJ) against ωB97M-V": {"on_each_member's_sign": {"agree": 2, "disagree": 0}, "on_each_pair's_order": {"agree": 1, "disagree": 0}, "mean_difference": 0.05, "mean_absolute_difference_as_percent_of_the_mean_size": 14.9, "mean_absolute_difference_in_changes_between_members_as_percent_of_their_mean_size": 37.1}, "r²SCAN-D4 against ωB97M-V": {"on_each_member's_sign": {"agree": 2, "disagree": 0}, "on_each_pair's_order": {"agree": 1, "disagree": 0}, "mean_difference": -0.67, "mean_absolute_difference_as_percent_of_the_mean_size": 55.6, "mean_absolute_difference_in_changes_between_members_as_percent_of_their_mean_size": 4.1}}}, {"quantity": "standard potential against the hydrogen electrode, in V, with no outer waters", "methods_and_checks": ["Single points in def2-TZVPD and SMD water, with any CCSD(T) in a local approximation (DLPNO) and near its basis limit, on B3LYP-D4's structures and vibrations of the lowest forms that a learned potential proposed, at 25 °C. Each species' form was chosen by ωB97M-V, allowing for outer waters, and so needn't be its lowest without them, or in another method. Against 76 potentials that were measured, or follow from measured constants, ωB97M-V's values with no outer waters were 0.47 V off on average (83% of their mean size), with a mean error of +0.43. The other methods' average misses were: PBE0-D3(BJ) 0.36, r²SCAN-D4 0.27, LC-ωPBE-D3(BJ) 0.44, CCSD(T) 0.29 (on 12). Between like-charged cases that differ only in the ion or the ligand, the 104 changes were off by 29% of their measured mean size, and 99% of the 83 of 0.2 V or more had the right sign. Within one oxidation state, the 46 changes were off by 18% of their measured mean size, and 100% of the 35 of 0.2 V or more had the right sign. The check of ωB97M-V, whose marks were 0.3 V, 50% and 85%, was missed."], "members": [{"member": "Fe", "note": "[Fe(H₃SiO₄)(H₂O)₅]²⁺ + e⁻ ⇌ [Fe(H₃SiO₄)(H₂O)₅]⁺.", "ωB97M-V": 1.23, "PBE0-D3(BJ)": 0.91, "r²SCAN-D4": 0.43, "LC-ωPBE-D3(BJ)": 1.18}, {"member": "Co", "note": "[Co(H₃SiO₄)(H₂O)₅]²⁺ + e⁻ ⇌ [Co(H₃SiO₄)(H₂O)₅]⁺.", "ωB97M-V": 2.25, "PBE0-D3(BJ)": 2.23, "r²SCAN-D4": 1.39, "LC-ωPBE-D3(BJ)": 2.07}], "agreement": {"margin": 0.05, "all methods": {"on_each_member's_sign": {"agree": 2, "disagree": 0}, "on_each_pair's_order": {"agree": 1, "disagree": 0}}, "PBE0-D3(BJ) against ωB97M-V": {"on_each_member's_sign": {"agree": 2, "disagree": 0}, "on_each_pair's_order": {"agree": 1, "disagree": 0}, "mean_difference": -0.17, "mean_absolute_difference_as_percent_of_the_mean_size": 9.8, "mean_absolute_difference_in_changes_between_members_as_percent_of_their_mean_size": 29.4}, "r²SCAN-D4 against ωB97M-V": {"on_each_member's_sign": {"agree": 2, "disagree": 0}, "on_each_pair's_order": {"agree": 1, "disagree": 0}, "mean_difference": -0.83, "mean_absolute_difference_as_percent_of_the_mean_size": 47.7, "mean_absolute_difference_in_changes_between_members_as_percent_of_their_mean_size": 5.9}, "LC-ωPBE-D3(BJ) against ωB97M-V": {"on_each_member's_sign": {"agree": 2, "disagree": 0}, "on_each_pair's_order": {"agree": 1, "disagree": 0}, "mean_difference": -0.115, "mean_absolute_difference_as_percent_of_the_mean_size": 6.6, "mean_absolute_difference_in_changes_between_members_as_percent_of_their_mean_size": 12.7}}}]}